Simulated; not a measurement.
{"step": "Ti(cyclo[CCHCHCHCH])* → Ti* + cyclo[CCHCHCHCH]*", "covered_by": "Ti(Cp)*, 4 in the cell, or 2.2 a nm²", "abbreviations": {"Cp": "cyclopentadienyl, C5H5"}, "face": "C54-TiSi₂(111)", "about": "Part of a network of reactions for the thermal atomic layer deposition of TiSi2 on itself. The slab was cut from the crystal at rev-vdW-DF2's lattice (a = 4.805, b = 8.267, c = 8.541 Å), and is 6.9 Å thick, with its lowest 42% of atoms held and Si outermost. In rev-vdW-DF2 it had the lowest surface energy of 26 endings of 9 low-index faces that aren't polar, each in its smallest cell, at chemical potentials midway between those of the film's equilibria with its two neighbouring solids. In rev-vdW-DF2's tests of this slab with Cl, CO and an adatom, a finer k-mesh than the energies' moved an energy of adsorption by up to 0.01 eV (1.1%), a wider cell (where the site was the same) by 0.006 eV (0.5%), and more held layers by 0.04 eV (3.5%), where the percentages are of those energies' mean size. The film is taken to be this form of the crystal, though it may grow in another, or be amorphous.", "method": "Plane-wave PAW DFT in our DFT code. rev-vdW-DF2 made the structures and vibrations, from starts that learned potentials proposed, and r²SCAN+rVV10, optB88-vdW and RPBE are single points on those structures. optB88-vdW is close kin to rev-vdW-DF2, so their agreement shows little. RPBE has no dispersion, so it binds large fragments too weakly, to the slab and to each other. A star marks what is adsorbed. Energies are electronic, with no zero-point energy unless they say so. PET-MAD ran with D3 dispersion. The slab is Ti32Si64, with its lowest 40 atoms held, in a cell of 1.82 nm² by 25 Å, with a dipole correction. Its k-mesh is 2×2 shifted for structures and 2×2 shifted for energies, which are extrapolated from a Gaussian smearing of 0.2 eV. Each energy had a search for lower electronic states. rev-vdW-DF2's also tested for a magnet, and the other methods have spin only where it found one. In a bond or a structure the slab's atoms are marked (s) and the layer's (l), and z is from the slab's highest atom under the layer alone. Atoms count as bonded within 1.22 times the sum of their covalent radii plus 0.1 Å, and hollows of different stacking aren't told apart. Wavenumbers are with the slab held still, so by the reduced mass the stretch of a bond to one of its atoms is too low, by up to about half where that atom is much the lighter. The layer is held still too, so the stretch of a heavy atom's bond to one of its light atoms can be several times too low. The layer's copies are spectators, and whatever the equation names is added to them. Every structure has that same count, which stay whole on the slab but are arranged anew, and its energy is taken against the layer alone, as its own search arranged it, which needn't be the lowest way. What is added can squeeze the spectators into the rest of a small cell, which can cost more than on a wide face at this coverage. Only a metal atom that is added, bare or in a complex, may bond to spectators, and not if one of its ligands is their like. Any other bond to one counts as another species, and so as another step. Whether such a layer would form, or last at a process's temperature, isn't tested here. Each reactant and product is at its lowest found, in a cell of its own with the whole layer.", "the_layer_alone_in_rev-vdW-DF2": {"copies_by_their_bonds": {"Ti to 4 Si and 1 Ti": 4}}, "search": "The learned potential PET-MAD began 64 scans, tried tops in 112 further arrangements of the spectators, and refined the lowest. DFT tried 3 of its lowest paths, and a lower one may exist. Moves between sites, of the spectators too, are taken to be faster than the step.", "known_errors": ["Against 15 barriers of small molecules on Ru, Rh, Ir and NiAl, derived from measurements (three are those of functionals that match molecular beams, one of them RPBE), the mean absolute error was 0.41 eV (46% of the mean size) in rev-vdW-DF2, 0.50 (55%) in r²SCAN+rVV10, 0.35 (39%) in optB88-vdW and 0.16 (18%) in RPBE. On average rev-vdW-DF2 put the 7 from the gas 0.56 eV (77%) too low, the 5 splittings on the surface 0.29 eV (31%) too low and the 3 recombinations 0.28 eV (22%) too high. In rev-vdW-DF2, 29 differences between them of over 0.2 eV (0.87 on average) were 58% off, and 86% had the right sign. So rev-vdW-DF2 missed our pass mark (0.2 eV and 25%, with differences under 50% off and 85% right in sign). RPBE met it. Trends between faces are barely tested. No measured case had a halogen, a precursor or a large ligand, or was on Mo or a silicide.", "In all 26 whole reactions that were checked against tabulated enthalpies (of metal halides, carbonyls and RuO₄), all four methods put the way from the gaseous precursor to the film too far uphill, by a mean 1.6 to 1.9 eV a molecule (47% to 57% of the mean size). Their spread doesn't show this error, and how it's shared among the steps is unknown.", "That check is of clean faces. Among spectators only two values were checked, water's binding among O on Ru and CO's barrier to burning among O on Rh (with 0.44 of a layer, against the measured 0.5), and the mean absolute error was 0.18 eV (20% of the mean size) in rev-vdW-DF2, 0.33 (37%) in r²SCAN+rVV10, 0.18 (21%) in optB88-vdW and 0.27 (30%) in RPBE. These are too few for a pass.", "A lower arrangement may exist. A fragment that is no step's reactant has seldom had such a start.", "Of 161 random states and tops on covered faces, a search twice as long from another seed found one lower by over 0.1 eV for 29 (18%), by 1.12 eV at most, and only a higher one for 25. It found one for 1 of the 2 that had none.", "In 14 random cases with no spin in the narrower cells, VASP's r²SCAN+rVV10 gave the saddles' heights over their two ends within 0.008 eV of this program's on average (1.0% of their mean size), and 0.04 eV at worst."], "outcome": "On the lowest proposed path DFT couldn't converge this step's saddle, so the barrier is only an estimate, which may be too high or too low. The top is no stationary point: DFT relaxed it with its reacting coordinates held where PET-MAD's path was highest, and with springs on any other bond within the adsorbate that was about to part. ", "top_above_the_reactants_eV": {"clean": {"rev-vdW-DF2": 2.37, "r²SCAN+rVV10": 2.42, "optB88-vdW": 2.28, "RPBE": 1.99}}, "top_above_the_products_eV": {"clean": {"rev-vdW-DF2": 0.94, "r²SCAN+rVV10": 0.95, "optB88-vdW": 0.85, "RPBE": 0.29}}, "reaction_energy_eV": {"covered": {"rev-vdW-DF2": 1.74, "r²SCAN+rVV10": 1.68, "optB88-vdW": 1.68, "RPBE": 1.6, "range": "0.14 eV, 8% of their mean size (0.06 eV without RPBE)", "signs": "agree"}, "clean": {"rev-vdW-DF2": 1.42, "r²SCAN+rVV10": 1.46, "optB88-vdW": 1.43, "RPBE": 1.7}}, "in_rev-vdW-DF2": {"apart": {"Ti(cyclo[CCHCHCHCH])*": "Ti to 4 Si and 2 Ti; C to 1 Si", "Ti*": "Ti to 4 Si and 2 Ti", "cyclo[CCHCHCHCH]*": "C to 1 Si and 1 Ti"}, "at_the_top": {"bonds_to_the_slab_Å": {"Ti1–Ti(s)": [2.52, 3.23], "Ti1–Si(s)": [2.56, 2.59, 2.61, 2.63], "C2–Si(s)": [1.85], "C2–Ti(s)": [2.55]}, "own_bonds_Å": {"C2–C3": 1.47, "C3–C5": 1.39, "C5–C7": 1.43, "C2–C9": 1.45, "C7–C9": 1.39}, "bader_charge_e": -0.25, "bader_charges_e": {"Ti1": 0.96, "C2": -0.92, "C3": -0.12, "C5": -0.07, "C7": -0.07, "C9": -0.08}, "work_function_eV": {"the_layer_alone": 4.11, "with_it": 4.21}, "moment_of_the_cell_μB": 0.56, "wavenumbers_cm-1": "71 100 111 160 179 208 211 216 353 588 627 699 715 816 836 840 869 986 1035 1047 1113 1139 1265 1329 1391 1450 3077 3083 3099 3115", "to_the_nearest_spectators_Å": ["C3–H(l) 2.40", "H10–H(l) 2.48", "C9–H(l) 2.74"]}}, "notes": ["Some of the clean face's values are from a cell of another width."], "doubts": ["Some of these results are doubtful; see the notes after them."], "notes_on_the_results": {"doubts": ["Ti* had the program's warning on its electronic state: cancelled moments.", "cyclo[CCHCHCHCH]* on the clean face moves an atom of the slab by 1.14 Å, so it doesn't simply lie on the face as that was cut."]}, "run_times": ["a search for a fragment's layers with the learned potential PET-MAD (206 atoms): 5,120 s on 16 vCPUs (AMD EPYC).", "anneals by molecular dynamics, and relaxations with a learned potential, and not DFT (140 atoms): 106 s on one shared H100.", "relaxations with a learned potential, and not DFT (140 atoms): 2 s on one shared H100.", "rev-vdW-DF2 relaxation of a slab in our DFT code, 3 runs (140 atoms): 438 to 659 s each on 16 vCPUs (AMD EPYC).", "rev-vdW-DF2 single point on a slab in our DFT code, with a search for lower electronic states, 3 runs (140 to 150 atoms): 41 to 596 s each on 16 vCPUs (AMD EPYC, Intel Xeon).", "a search for a fragment's poses with the learned potential PET-MAD (106 atoms): 1,496 s on 16 vCPUs (Intel Xeon).", "a search for a step's saddles with the learned potential PET-MAD, 2 runs (106 to 150 atoms): 1,780 to 6,188 s each on 16 vCPUs (AMD EPYC).", "a search for a fragment's poses among spectators with the learned potential PET-MAD (150 atoms): 660 s on 16 vCPUs (AMD EPYC).", "rev-vdW-DF2 search for a saddle and its ends in our DFT code, with the learned potential PET-MAD choosing the steps (150 atoms): 7,187 s on 16 vCPUs (AMD EPYC).", "r²SCAN+rVV10 single point on a slab in our DFT code, with a search for lower electronic states, 2 runs (140 to 150 atoms): 176 to 2,784 s each on 16 vCPUs (AMD EPYC, Intel Xeon).", "optB88-vdW single point on a slab in our DFT code, with a search for lower electronic states, 2 runs (140 to 150 atoms): 63 to 368 s each on 16 vCPUs (AMD EPYC).", "RPBE single point on a slab in our DFT code, with a search for lower electronic states, 2 runs (140 to 150 atoms): 43 to 418 s each on 16 vCPUs (AMD EPYC).", "rev-vdW-DF2 force constants of an adsorbate by finite differences in our DFT code, 2 runs (150 atoms): 1,094 to 3,335 s each on 16 vCPUs (AMD EPYC, Intel Xeon)."]}